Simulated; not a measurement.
{"formula": "Y3Fe7Si2", "space_group": "R-3m", "property": "Bader charges", "method": {"name": "r²SCAN, with Bader's analysis of the density", "program": "our DFT code", "known_error": "In our tests on over 100 crystals, our DFT code's and VASP's mean charges of an element differed by 0.01 e in the median, and by about 0.3 e at most, in perchlorates, where our DFT code's match a calculation with all the electrons."}, "notes": ["Sites are numbered by element in the order of the structure's list, and are given only where an element's atoms differ by 0.05 e or more.", "A Bader charge is not an oxidation state: in a salt it's usually smaller, and in an alloy it also counts how the atoms share the space.", "Our own script averages the atoms' charges, and gives any maximum of the density on a bond between two like atoms of a non-metal or metalloid to those atoms.", "Electrons between the atoms, as in an electride, count as an atom's unless the density has a maximum there.", "The remaining notes are on the crystal's structure and ground state.", "r²SCAN puts the magnetic metals Cr, Fe and Co too low in energy beside many of their compounds, so one that has been made can seem unstable, most of all where that element is among its competing phases.", "r²SCAN can give a metal moments that are too large, or that the real one lacks, and can choose the wrong order."], "values": {"mean_charges_e": {"Y": 1.52, "Fe": -0.48, "Si": -0.59}, "charges_of_unlike_sites_e": {"Y1": 1.63, "Y2": 1.46, "Fe1": -0.58, "Fe2": -0.47}, "mean_basin_volumes_Å3": {"Y": 14.9, "Fe": 15.7, "Si": 15.8}}, "structure": {"cell": {"a": 5.2, "c": 23.882}, "sites": [["Y", "3a", 0, 0, 0], ["Y", "6c", 0, 0, 0.1418], ["Fe", "3b", 0, 0, 0.5], ["Fe", "18h", 0.1647, 0.8353, 0.4125], ["Si", "6c", 0, 0, 0.3317]], "relaxed_in": "r²SCAN", "starting_structure": "a calculated one from the Alexandria database"}, "ground_state": {"method": "r²SCAN", "program": "our DFT code", "energy_above_hull_meV_per_atom": 93, "magnetic_order": "antiferromagnetic"}, "run_times": {"this_property": ["Our DFT code, r²SCAN single point with Bader charges (24 atoms, 338 k-points, spin-polarised): 1.8 min on 16 vCPUs (AMD EPYC)."]}}